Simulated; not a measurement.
{"formula": "MnB4", "space_group": "Pnnm", "property": "the thermal expansion, the Grüneisen parameter, and the volume and bulk modulus when warm", "method": {"name": "quasi-harmonic phonons, starting from the crystal as relaxed in r²SCAN", "program": "The DFT code; the learned potential PET-OMat", "settings": {"functional": "r2SCAN", "axes": false}, "run_in": "r²SCAN", "by_quantity": ["bulk modulus: r²SCAN, Reuss's bound at 300 K", "Grüneisen parameter: r²SCAN, quasi-harmonic to first order, at 300 K", "heat capacity: r²SCAN, quasi-harmonic to first order, at constant pressure, with the electrons' part, if any, at 300 K", "linear thermal expansion: r²SCAN, quasi-harmonic to first order, at 300 K; a mean over directions", "mean linear thermal expansion: r²SCAN, quasi-harmonic to first order; a mean over directions"], "in_general": "Phonons at a few wavevectors are calculated with the crystal pulled and pushed, after relaxing it in the chosen functional. Grüneisen's relation gives the expansion, at the volume of 0 K. Further anharmonicity and magnetic disorder are left out. For 50 simple crystals at 300 K, PBEsol and r²SCAN were typically 5–10% off measurement, and one time in ten a quarter off (Adachi, 2009; Corruccini and Gniewek, 1961; others). The DFT code gives the forces and stresses. Our own scripts take the compliance and the phonons by finite differences, and sum over the modes. Learned potentials, on structures that they relaxed, usually guide the choice of wavevectors and swelling.", "caveats": ["Learned potentials only chose its wavevectors and screened its stability.", "This first-order formula was chosen here over the full quasi-harmonic one because it matched measured expansions better, and this crystal may have been among those compared."]}, "structure": {"cell": {"a": 4.594, "b": 5.336, "c": 2.938}, "sites": [["Mn", "2a", 0, 0, 0], ["B", "4g", 0.1666, 0.3691, 0], ["B", "4g", 0.2345, 0.6835, 0]], "relaxed_in": "r²SCAN", "starting_structure": "a calculated one from the Materials Project"}, "values": {"mean_linear_thermal_expansion_at_300_K_by_r²SCAN_in_10⁻⁶/K": 5.1, "mean_linear_thermal_expansion_from_300_to_1000_K_by_r²SCAN_in_10⁻⁶/K": 7.5, "mean_Grüneisen_parameter_at_300_K_by_r²SCAN": 1.25, "thermal_pressure_coefficient_at_300_K_by_r²SCAN_in_MPa/K": 4.01, "Reuss_bulk_modulus_at_300_K_by_r²SCAN_in_GPa": "260.1 (and 272.1 at 0 K without vibrations)", "heat_capacity_at_constant_pressure_at_300_K_by_r²SCAN_in_J/(K·mol_of_atoms)": 14.2, "volume_at_300_K_with_vibrations_by_r²SCAN_in_Å³_per_atom": "7.29 (and 7.20 without them)", "mean_linear_thermal_expansion_at_300_K_in_the_full_quasi-harmonic_approximation_by_r²SCAN_in_10⁻⁶/K": 5.2, "share_of_the_positive_part_of_the_expansion_at_300_K_that_modes_with_a_negative_Grüneisen_parameter_cancel_by_r²SCAN_in_%": 0}, "notes_on_the_results": {"notes": ["Thermal expansion, quasi-harmonic to first order, in the DFT code with r²SCAN. The phonons are frozen waves at 3 special wavevectors, in supercells of up to 40 atoms, with the crystal pulled and pushed by up to 0.8%. As a check, another set that samples the zone more coarsely (3 special wavevectors, in supercells of up to 40 atoms) gives a mean coefficient of 5.2 × 10⁻⁶/K and a mean Grüneisen parameter of 1.26. Both sets were chosen by the learned potential PET-OMat, which gives 6.8 × 10⁻⁶/K for the mean coefficient, on a structure that the potential relaxed and DFT didn't.", "At 300 K the mean linear coefficient is 5.1 × 10⁻⁶/K. The mean coefficient is 0.7 at 100 K, 3.1 at 200 K, 6.4 at 400 K, 7.2 at 500 K, 8.0 at 700 K, 8.5 at 1000 K and 8.7 at 1300 K, and averages 7.5 from 300 to 1000 K. The modes and the stiffness are kept as at 0 K, so a real crystal's coefficient usually rises further when hot.", "At 300 K the coefficient is the mean Grüneisen parameter, 1.25, times the heat capacity, 3.21 J/(K cm³), over three times the bulk modulus, 261.9 GPa by Reuss's bound, all at the volume that zero-point motion gives at 0 K. The first two multiply to the thermal pressure coefficient, by which the pressure rises at fixed volume: 4.01 MPa/K. The full quasi-harmonic approximation, which lets the crystal soften as it swells and here, as a simplification, takes each frequency as a straight line in the strain, gives 5.2 × 10⁻⁶/K, which is no surer.", "The lowest third of the modes, at 338 cm⁻¹ on average and with 55% of their kinetic energy on Mn, have a Grüneisen parameter of 1.25, and add 2.4 × 10⁻⁶/K to the mean coefficient. For the middle third (584 cm⁻¹, 97% on B) those are 1.25 and 1.6, and for the highest (793 cm⁻¹, 99% on B) 1.26 and 1.1. In the coarser set of wavevectors the parameters differ from these by up to 0.06, and the frequencies by up to 1%. No mode at these wavevectors has a negative Grüneisen parameter.", "Zero-point motion changes the static crystal's volume by +1.10%, and warming to 300 K by a further +0.19%, which makes 7.29 Å³ per atom. That takes the bulk modulus from the static crystal's 272.1 GPa to 260.1. The heat capacity at 300 K is 14.1 J/(K·mol of atoms) at constant volume, and 14.2 at constant pressure.", "The calculated modes' frequencies follow, in cm⁻¹ at the volume of 0 K, with each one's Grüneisen parameter under an even pressure in brackets. At q = (1/4, 1/4, 0), which stands for 25.0% of the zone: 167 (0.98), 183 (0.93), 258 (1.51), 274 (1.24), 301 (1.51), 313 (2.10), 408 (1.22), 413 (1.28), 423 (1.32), 433 (1.34), 444 (1.15), 452 (0.82), 476 (1.23), 534 (1.19), 556 (1.44), 561 (1.48), 603 (1.41), 647 (1.34), 657 (1.58), 667 (1.62), 676 (1.43), 692 (1.25), 693 (1.50), 716 (1.43), 727 (1.17), 733 (1.26), 888 (0.99), 905 (1.07), 940 (0.98), 950 (1.04). At q = (1/4, 1/4, 1/4), which stands for 50.0% of the zone: 210 (0.67), 255 (1.17), 279 (1.33), 311 (1.53), 316 (1.42), 334 (1.82), 394 (1.36), 413 (1.42), 437 (0.88), 464 (0.81), 493 (1.03), 500 (1.18), 542 (1.02), 551 (1.29), 569 (1.35), 581 (1.51), 611 (1.30), 652 (1.30), 658 (1.40), 672 (1.30), 677 (1.43), 693 (1.41), 698 (1.45), 716 (1.41), 737 (1.26), 740 (1.23), 888 (1.03), 899 (1.08), 939 (1.03), 941 (1.04). At q = (1/4, 1/4, 1/2), which stands for 25.0% of the zone: 266 (0.91), 267 (0.82), 314 (1.28), 323 (1.31), 363 (1.00), 364 (1.10), 397 (1.58), 398 (1.61), 429 (1.01), 434 (0.89), 500 (1.13), 502 (1.06), 604 (1.13), 607 (1.16), 630 (1.36), 637 (1.23), 637 (1.14), 640 (1.45), 664 (1.46), 666 (1.15), 677 (1.40), 683 (1.25), 709 (1.41), 715 (1.37), 738 (1.24), 739 (1.23), 892 (1.09), 892 (1.08), 939 (1.06), 940 (1.05). Here q is in the reciprocal axes of the conventional cell.", "In DFT the crystal is stable at the wavevectors that were calculated, near the volume that zero-point motion gives it, and hasn't been tested elsewhere. The electrons are smeared by 0.25 eV, which can hide an instability that comes from states near the Fermi level. The crystal is stable throughout the zone in the learned potential PET-OMat, on a structure that the potential relaxed and DFT didn't. Left out are defects, melting and other changes of phase, and any anharmonicity beyond the modes' shift with strain. The spins keep their order at 0 K, so what its loss does to the volume, which makes Invar and other magnets shrink, is left out too."]}, "run_times": {"this_calculation": ["The learned potential PET-OMat, relaxation, and quasi-harmonic phonons in supercells (10-atom unit cell): 74 s on 4 vCPUs (AMD EPYC).", "r²SCAN single point, 114 runs (spin-polarised): from 7 s (10 atoms, 792 k-points) to 2.9 min (40 atoms, 90 k-points) on 16 vCPUs, summing to 86 min.", "Together these used 23 vCPU-hours."]}}